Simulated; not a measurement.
{"formula": "YScNiIr", "space_group": "F-43m", "property": "Bader charges", "method": {"name": "r²SCAN, with Bader's analysis of the density", "program": "our DFT code", "known_error": "In our tests on over 100 crystals, our DFT code's and VASP's mean charges of an element differed by 0.01 e in the median, and by about 0.3 e at most, in perchlorates, where our DFT code's match a calculation with all the electrons."}, "notes": ["A Bader charge is not an oxidation state: in a salt it's usually smaller, and in an alloy it also counts how the atoms share the space.", "Our own script averages the atoms' charges, and gives any maximum of the density on a bond between two like atoms of a non-metal or metalloid to those atoms.", "Electrons between the atoms, as in an electride, count as an atom's unless the density has a maximum there.", "The values leave out spin–orbit coupling."], "structure": {"cell": {"a": 6.591}, "sites": [["Y", "4a", 0, 0, 0], ["Sc", "4b", 0.5, 0.5, 0.5], ["Ni", "4c", 0.25, 0.25, 0.25], ["Ir", "4d", 0.75, 0.75, 0.75]], "relaxed_in": "r²SCAN", "starting_structure": "a calculated one from the Alexandria database"}, "values": {"mean_charges_e": {"Y": 1.6, "Sc": 1.57, "Ni": -0.96, "Ir": -2.21}, "mean_basin_volumes_Å3": {"Y": 13.8, "Sc": 10.8, "Ni": 18.7, "Ir": 28.3}}, "ground_state": {"method": "r²SCAN", "program": "our DFT code", "energy_above_hull_meV_per_atom": 72, "magnetic_order": "none"}, "run_times": {"this_property": ["Our DFT code, r²SCAN single point with Bader charges (4 atoms, 14×14×14 k-mesh): 13 s on 4 vCPUs (AMD EPYC)."]}}